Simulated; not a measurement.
{"material": "amorphous Si₈₅C₁₅ at 2.412 g/cm³", "family": "covalent amorphous films", "design": {"base": "Si", "second": "C", "second_percent": 15, "third": null, "third_percent": 0, "fourth": null, "fourth_percent": 0, "packing": 101}, "nominal_atomic_percent": {"C": 15.0, "Si": 85.0}, "method": "One cell of this glass, which learned potentials quenched from the melt and DFT then relaxed. One cell's values scatter about the glass's. Springs hindered gas molecules from forming while it was hot, and where there is Si they also hinder any O from bonding to C or H. The density is an input. So fast a quench leaves far more dangling bonds than a real film has, and the composition may really crystallise or unmix. VASP then calculated the cells in r²SCAN+rVV10 at one k-point, without spin. A cell counts as relaxed if no force is over 0.15 eV/Å. A learned potential proposes how the ions follow a strain or a field, and directions in which it slides are pinned. That can leave one cell's modulus a fifth too high. The moduli are Voigt's averages, an upper bound. Neighbours are counted within 0.4 Å of the sum of their covalent radii but not across four-membered rings, and their means are over the atoms other than hydrogen. The mean bond length averages each kind of bond's median, and leaves out bonds to hydrogen. The formation energy is from the elements' crystals and molecules, whose runs had their own cutoff and k-meshes, with no correction. The electrons' responses are plain r²SCAN's. The spectrum is of independent electrons on a finer mesh, with the empty bands raised by HSE06's shift. The index is at 633 nm, from ε∞ in a finite field, with that spectrum's dispersion. A defect's absorption can pull a cell's index below √ε∞.", "check_against_measurements": {"summary": "Against measurements on deposited films, at their measured densities, this method's mean error, and its root-mean-square error in a change, were: Young's modulus 15% high and 31% (9 cases, and 4 with no value); index 31% high and 76% (10 cases, and 7 with no value); dielectric constant κ 4% low and 23% (13 cases, and 1 with no value). Over amorphous materials of all sorts, they were 1% high and 2% for 50 bond lengths, and 1% high and 13% for 53 coordination numbers. The index did no better than predicting no change. No formation energy or thermal conductivity was compared.", "properties": {"Young's modulus": {"bar": "missed, with an error in a change of 31%, against a bar of 22% and 143% for predicting no change", "least_change_taken_as_resolved": "37%"}, "dielectric constant κ": {"bar": "missed, with an error in a change of 23%, against a bar of 15% and 40% for predicting no change", "least_change_taken_as_resolved": "27%"}, "mean bond length": {"bar": "missed, with an error in a change of 2.7% among films, against a bar of 2% and 22% for predicting no change", "least_change_taken_as_resolved": "4%"}, "mean coordination number": {"bar": "missed, with an error in a change of 13% (15% among films), against a bar of 10% and 69% for predicting no change", "least_change_taken_as_resolved": "17%"}}, "failed": {"refractive index": "an error in a change of 76%, against a bar of 3.5% and 18% for predicting no change"}}, "atoms_in_the_cell": {"C": 15, "Si": 85}, "density_g_per_cm3": 2.412, "youngs_modulus_gpa": 135.237, "mean_coordination": 3.94, "mean_bond_length_angstrom": 2.226, "formation_energy_ev_per_atom": 0.26, "pressure_gpa": -1.0, "bulk_modulus_gpa": 85.568, "shear_modulus_gpa": 54.681, "failures": [], "structure_from_the_learned_potential": {"cubic_cell_side_angstrom": 12.091, "positions_angstrom": {"C": [[8.091, 2.646, 5.676], [1.7, 4.109, 2.789], [11.881, 6.332, 3.763], [7.176, 2.15, 8.818], [3.336, 3.51, 7.98], [10.98, 5.778, 8.6], [1.225, 4.474, 5.874], [6.45, 4.735, 7.417], [7.005, 0.073, 4.827], [0.043, 5.682, 0.768], [5.759, 2.496, 3.392], [4.228, 4.613, 5.066], [5.25, 1.967, 6.41], [10.588, 4.382, 5.91], [2.731, 2.104, 4.605]], "Si": [[2.332, 3.187, 11.459], [3.88, 10.006, 8.589], [6.483, 1.214, 11.844], [4.296, 8.724, 1.589], [12.02, 3.116, 6.019], [3.486, 10.8, 0.932], [10.13, 6.401, 10.144], [3.086, 3.539, 1.58], [7.083, 6.179, 6.326], [12.019, 9.226, 8.534], [10.055, 4.342, 7.714], [2.886, 7.002, 7.25], [9.106, 1.37, 2.78], [11.377, 10.382, 3.122], [0.782, 11.221, 4.931], [8.856, 11.283, 9.247], [3.565, 1.141, 5.964], [4.581, 5.348, 1.83], [0.493, 0.071, 10.777], [6.233, 6.232, 0.48], [8.614, 9.783, 6.326], [2.638, 7.048, 10.721], [3.881, 3.895, 9.751], [2.484, 3.933, 4.589], [8.214, 1.224, 10.158], [4.691, 7.692, 11.629], [9.729, 11.662, 7.029], [0.731, 0.865, 8.584], [0.973, 5.819, 2.448], [0.366, 2.736, 2.549], [4.228, 0.187, 9.194], [3.859, 6.489, 5.091], [0.378, 4.783, 9.215], [5.697, 7.858, 5.483], [3.147, 6.977, 2.788], [8.742, 0.878, 5.158], [4.806, 3.803, 6.75], [6.391, 11.518, 3.139], [1.602, 10.381, 11.742], [11.216, 7.167, 7.352], [11.337, 7.251, 0.064], [6.839, 1.504, 2.106], [5.55, 4.368, 3.672], [10.539, 12.06, 1.632], [8.132, 8.944, 0.423], [3.924, 1.91, 3.092], [5.375, 9.531, 10.322], [6.444, 5.769, 9.069], [4.687, 9.782, 6.382], [6.637, 11.158, 6.366], [6.534, 9.34, 2.129], [4.03, 11.7, 2.993], [6.442, 1.876, 5.02], [8.2, 7.386, 9.235], [0.952, 1.457, 4.427], [7.648, 9.39, 10.181], [10.191, 2.381, 10.787], [7.389, 7.972, 3.781], [3.177, 11.032, 5.067], [11.422, 2.704, 8.783], [10.672, 7.541, 3.321], [9.424, 9.243, 4.208], [10.231, 3.383, 2.796], [2.81, 1.681, 8.063], [1.194, 5.212, 11.411], [4.931, 11.625, 11.367], [6.049, 0.942, 7.85], [10.066, 10.247, 0.265], [12.024, 11.195, 7.159], [1.984, 9.074, 9.72], [7.815, 3.389, 7.496], [11.912, 5.722, 5.477], [10.849, 10.62, 10.188], [4.143, 6.261, 9.122], [2.049, 4.838, 7.551], [11.788, 1.553, 0.347], [7.036, 4.686, 11.064], [8.891, 7.597, 7.057], [9.34, 4.482, 11.222], [7.552, 5.596, 4.133], [12.063, 9.279, 1.011], [10.338, 4.996, 1.128], [9.172, 3.983, 4.782], [5.981, 2.834, 10.21], [9.388, 7.144, 1.375]]}}, "structure_relaxed_by_dft": {"cubic_cell_side_angstrom": 12.091, "positions_angstrom": {"C": [[8.095, 2.657, 5.677], [1.698, 4.106, 2.815], [11.877, 6.32, 3.773], [7.199, 2.133, 8.826], [3.352, 3.531, 8.011], [10.996, 5.783, 8.601], [1.221, 4.466, 5.882], [6.495, 4.754, 7.424], [7.004, 0.065, 4.83], [0.064, 5.668, 0.765], [5.762, 2.5, 3.393], [4.245, 4.613, 5.073], [5.257, 1.971, 6.422], [10.577, 4.393, 5.91], [2.731, 2.095, 4.615]], "Si": [[2.325, 3.116, 11.445], [3.857, 10.026, 8.583], [6.488, 1.211, 11.856], [4.289, 8.722, 1.618], [11.997, 3.137, 5.936], [3.48, 10.807, 0.925], [10.166, 6.424, 10.147], [3.052, 3.492, 1.575], [7.129, 6.19, 6.323], [12.016, 9.228, 8.54], [10.092, 4.31, 7.733], [2.942, 6.959, 7.261], [9.121, 1.387, 2.782], [11.372, 10.384, 3.096], [0.79, 11.194, 4.941], [8.881, 11.302, 9.22], [3.564, 1.146, 5.985], [4.478, 5.32, 1.902], [0.471, 0.091, 10.769], [5.803, 6.001, 0.205], [8.616, 9.777, 6.324], [2.628, 7.016, 10.679], [3.911, 3.914, 9.791], [2.494, 3.928, 4.602], [8.224, 1.201, 10.185], [4.633, 7.811, 11.599], [9.734, 11.656, 7.018], [0.734, 0.874, 8.576], [0.959, 5.797, 2.45], [0.367, 2.729, 2.563], [4.202, 0.205, 9.19], [3.872, 6.497, 5.086], [0.392, 4.776, 9.236], [5.706, 7.86, 5.521], [3.098, 6.999, 2.81], [8.747, 0.885, 5.158], [4.825, 3.816, 6.772], [6.386, 11.53, 3.132], [1.597, 10.408, 11.718], [11.242, 7.178, 7.346], [11.359, 7.254, 0.058], [6.849, 1.513, 2.109], [5.568, 4.367, 3.685], [10.527, 12.076, 1.621], [8.119, 8.984, 0.412], [3.926, 1.904, 3.099], [5.387, 9.58, 10.288], [6.486, 5.816, 9.069], [4.678, 9.785, 6.388], [6.626, 11.153, 6.368], [6.517, 9.356, 2.127], [4.034, 11.704, 2.986], [6.439, 1.876, 5.029], [8.232, 7.411, 9.252], [0.964, 1.428, 4.433], [7.655, 9.416, 10.163], [10.185, 2.368, 10.83], [7.377, 8.008, 3.791], [3.196, 11.047, 5.064], [11.442, 2.707, 8.875], [10.575, 7.422, 3.348], [9.451, 9.192, 4.24], [10.241, 3.398, 2.803], [2.802, 1.705, 8.069], [1.222, 5.181, 11.414], [4.928, 11.637, 11.356], [6.053, 0.929, 7.861], [10.08, 10.268, 0.245], [12.027, 11.196, 7.165], [1.979, 9.082, 9.727], [7.834, 3.378, 7.503], [11.917, 5.737, 5.501], [10.85, 10.624, 10.163], [4.195, 6.273, 9.124], [2.033, 4.82, 7.569], [11.816, 1.555, 0.353], [7.107, 4.663, 11.005], [8.922, 7.607, 7.068], [9.386, 4.501, 11.229], [7.541, 5.609, 4.116], [12.073, 9.296, 0.975], [10.339, 5.001, 1.139], [9.159, 3.995, 4.774], [5.994, 2.819, 10.221], [9.393, 7.154, 1.332]]}}, "run_times": ["melt and quenches on learned NEPs in LAMMPS, and an anneal on PET-MAD-S 1.6, 6 runs (100 atoms): 3,216 to 5,868 s each on 4 vCPUs (AMD EPYC).", "r²SCAN+rVV10 relaxation in VASP, 6 runs (100 atoms): 435 to 985 s each on 16 vCPUs (AMD EPYC, Intel Xeon).", "r²SCAN response to a field in VASP, with no result, 3 runs: 54 to 81 s each on 16 vCPUs (AMD EPYC).", "r²SCAN+rVV10 elastic constants in VASP, 6 runs (100 atoms): 599 to 1,181 s each on 16 vCPUs (AMD EPYC, Intel Xeon).", "HSE06 levels in VASP, 4 runs (100 atoms): 76 to 496 s each on 16 vCPUs (AMD EPYC, Intel Xeon).", "r²SCAN optical spectrum in VASP, 4 runs (100 atoms): 333 to 903 s each on 16 vCPUs (AMD EPYC, Intel Xeon).", "r²SCAN response to a field in VASP (100 atoms): 2,493 s on 16 vCPUs (AMD EPYC).", "r²SCAN+rVV10 force constants in VASP (100 atoms): 469 s on 16 vCPUs (AMD EPYC)."]}